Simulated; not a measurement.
{"formula": "YScIn2", "space_group": "P4/mmm", "property": "altermagnetism and spin splitting", "method": {"name": "r²SCAN", "program": "dft", "known_error": "Its classing of a given order agreed with a second analysis for all 137 antiferromagnets in our tests, so it is as sure as the calculated order and structure."}, "notes": ["The remaining notes are on the crystal's structure and ground state.", "r²SCAN can give a metal moments that are too large, or that the real one lacks, and can choose the wrong order."], "values": {"is_altermagnet": false, "largest_spin_moment_within_a_sphere_μB": 0.44}, "structure": {"cell": {"a": 4.695, "c": 4.425}, "sites": [["Y", "1a", 0, 0, 0], ["Sc", "1c", 0.5, 0.5, 0], ["In", "2e", 0, 0.5, 0.5]], "relaxed_in": "r²SCAN", "starting_structure": "a calculated one from the Alexandria database"}, "ground_state": {"method": "r²SCAN", "program": "dft", "energy_above_hull_meV_per_atom": 20, "magnetic_order": "antiferromagnetic"}, "notes_on_the_results": {"notes": ["In the calculated order, spins are parallel out to 3.32 Å, and opposed in all of the Sc–Sc pairs at 4.43 Å and in all of the Y–Y pairs at 4.43 Å. The real crystal's pattern can be another.", "It isn't an altermagnet, since a translation takes one spin's atoms to the other's, which makes the two spins' bands the same at every k-point. None of the orders that were searched is one."]}}